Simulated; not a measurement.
{"formula": "Zn(IO3)2·2H2O", "space_group": "P-1", "property": "relaxed structure and formation energy", "method": {"name": "r²SCAN+rVV10", "program": "dft", "known_error": "On molecular and organic crystals with hydrogen in our tests, none with a Hubbard U, it put 14 formation energies 0.1 eV per atom below their measured enthalpies, and made volumes 5% too small, on average. Its competing phases and elements may have used any of our builds. Put on one zero, their energies agreed within 0.13 meV per atom in nine of ten, but about one magnetic run in fifty ended in another state."}, "notes": ["The values with spin–orbit coupling rest on a further run, with no atom moved. All the others leave it out.", "The hull is built from a list of measured and predicted phases of these elements, in the same method. Most of those were relaxed by a learned potential and then loosely by DFT, which in a few left the potential's cell as it was.", "The formation energy leaves out zero-point energy, which matters with so much hydrogen.", "A label such as Zn1 counts that element's sites, in the structure's order.", "Our list of phases has no other structure of this formula, so none was compared.", "The gap in r²SCAN+rVV10 is typically 20 to 30% too narrow, by our tests."], "structure": {"cell": {"a": 4.785, "b": 6.584, "c": 10.859, "alpha": 99.3, "beta": 90.8, "gamma": 93.54}, "sites": [["Zn", "1a", 0, 0, 0], ["Zn", "1b", 0, 0, 0.5], ["H", "2i", 0.2342, 0.3749, 0.0192], ["H", "2i", 0.3057, 0.3483, 0.5516], ["H", "2i", 0.4628, 0.2287, 0.0455], ["H", "2i", 0.4575, 0.2042, 0.4439], ["I", "2i", 0.0987, 0.7038, 0.7284], ["I", "2i", 0.3694, 0.7767, 0.2278], ["O", "2i", 0.1476, 0.5664, 0.142], ["O", "2i", 0.2011, 0.7889, 0.3771], ["O", "2i", 0.2048, 0.9875, 0.1689], ["O", "2i", 0.2357, 0.8002, 0.8858], ["O", "2i", 0.2571, 0.9039, 0.6453], ["O", "2i", 0.2737, 0.2396, 0.4774], ["O", "2i", 0.309, 0.2415, 0.9856], ["O", "2i", 0.3571, 0.5184, 0.6825]], "relaxed_in": "r²SCAN+rVV10", "before_relaxation": {"source": "a calculated one from the Materials Project", "space_group": "P-1", "cell": {"a": 4.99, "b": 6.756, "c": 10.99, "alpha": 99.1, "beta": 91.5, "gamma": 91.3}, "sites": [["Zn", "1a", 0, 0, 0], ["Zn", "1b", 0, 0, 0.5], ["H", "2i", 0.2128, 0.3619, 0.007], ["H", "2i", 0.2907, 0.3481, 0.5519], ["H", "2i", 0.4408, 0.2229, 0.0436], ["H", "2i", 0.4478, 0.2045, 0.4475], ["I", "2i", 0.11, 0.7113, 0.7292], ["I", "2i", 0.3572, 0.7712, 0.2286], ["O", "2i", 0.1518, 0.5653, 0.1438], ["O", "2i", 0.2021, 0.7917, 0.379], ["O", "2i", 0.2031, 0.9857, 0.1684], ["O", "2i", 0.2457, 0.7948, 0.8873], ["O", "2i", 0.2587, 0.9033, 0.645], ["O", "2i", 0.2669, 0.239, 0.4785], ["O", "2i", 0.2916, 0.2285, 0.9821], ["O", "2i", 0.3483, 0.515, 0.6798]]}}, "values": {"formation_energy_eV_per_atom": -0.844, "energy_above_hull_meV_per_atom": 0, "cohesive_energy_eV_per_atom": 3.29, "band_gap_eV": 3.72, "gap_is_direct": false, "least_direct_gap_eV": 4.03, "density_g_per_cm3": 4.45, "volume_Å3_per_atom": 11.23, "magnetic_order": "none", "formation_energy_with_spin_orbit_eV_per_atom": -0.836, "band_gap_with_spin_orbit_eV": 3.69, "least_direct_gap_with_spin_orbit_eV": 3.99, "dimensions_of_bonding": 1, "is_polar": false, "nearest_neighbours_Å": {"H–O": 0.98, "I–O": 1.81, "Zn–O": 2.04}, "neighbours": {"Zn1 and Zn2": "6 O at 2.04 to 2.18 Å [ZnO₆ octahedron, angles 82 to 98°]", "H1 and H4": "1 O at 0.98 to 0.99 Å, facing 1 O at 1.75 to 1.80 Å (O–H···O 153 to 166°)", "H2 and H3": "1 O at 0.99 Å, facing 1 O at 1.65 to 1.67 Å (O–H···O 166 to 176°)", "I1 and I2": "3 O at 1.81 to 1.84 Å [IO₃ trigonal pyramid]", "O1 and O8": "1 H at 1.67 to 1.75 Å (bonded to another atom) and 1 I at 1.81 Å", "O2 and O3": "1 I at 1.81 to 1.83 Å and 1 Zn at 2.06 to 2.08 Å (I–O–Zn 132 to 138°)", "O4 and O5": "1 H at 1.65 to 1.80 Å (bonded to another atom), 1 I at 1.82 to 1.84 Å and 1 Zn at 2.06 to 2.18 Å (I–O–Zn 117°)", "O6 and O7": "2 H at 0.98 to 0.99 Å (104 to 108° apart) and 1 Zn at 2.04 to 2.13 Å"}, "lowest_mixture_of_other_formulas": [{"formula": "Zn(IO3)2·4H2O", "space_group": "P2_1/c", "share_of_atoms": 0.7, "formation_energy_eV_per_atom": -0.904, "structure_is_by_analogy": true}, {"formula": "Zn(IO3)2", "space_group": "P2_1", "share_of_atoms": 0.3, "formation_energy_eV_per_atom": -0.684, "structure_is_from": "the Materials Project"}], "energy_above_that_mixture_meV_per_atom": -6}, "measured": ["Measured on Zn(IO3)2(H2O)2 (phase not stated): density 4.223 g/cm³ (298 K).", "Measured on Zn(IO3)2(H2O)2 (phase not stated): density 4.22 g/cm³ (single crystal)."], "notes_on_the_results": {"notes": ["DFT reaches this structure both by itself and after a learned potential has taken the relaxation's first steps. No distortion of lower symmetry was looked for, except any that an order of spins or orbitals brings, so the crystal may be unstable against one.", "Through its 6 O, each Zn shares corners with 4 I. Through its 3 O, each I shares corners with 2 Zn.", "The strongest bonds, judged by their lengths, form chains, and the shortest contact between those is H–O at 1.65 Å. Between atoms other than H it is O–O at 2.62 Å.", "The formation energy is relative to hcp Zn, H₂ molecules, solid I₂ and O₂ molecules.", "No moments survive from a start with parallel spins.", "The band gap is indirect, from a point near k = (−0.28, 0.46, 0.08) to Γ. The least direct gap lies at Γ. Here k is in the reciprocal axes of the conventional cell."]}, "run_times": {"relaxation_and_ground_state": ["The learned potential PET-MAD, first guess at the structure, which DFT may not use (30 atoms): 20 s on 4 vCPUs (AMD EPYC).", "r²SCAN+rVV10 single point, 2 runs (30 atoms, spin-polarised): 12 s (30 k-points) and 13 s (32 k-points) on 16 vCPUs (AMD EPYC).", "r²SCAN+rVV10 single point (30 atoms, 18 k-points): 16 s on 4 vCPUs (AMD EPYC).", "r²SCAN+rVV10 relaxation, 4 runs (30 atoms): from 13 s (18 k-points, 6 steps) to 25 s (32 k-points, 11 steps) on 16 vCPUs (AMD EPYC), summing to 69 s.", "r²SCAN+rVV10 single point with band energies, 2 runs (30 atoms, 32 k-points): 11 s (bands at 22 k-points) and 25 s (bands at 134 k-points) on 16 vCPUs (AMD EPYC).", "r²SCAN+rVV10+SOC single point with band energies (30 atoms, 18 k-points, bands at 12 k-points): 21 s on 16 vCPUs (AMD EPYC).", "Together these used 43 vCPU-minutes."]}}